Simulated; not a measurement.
{"formula": "SrFeIO6", "space_group": "P312", "property": "effective masses", "method": {"name": "r²SCAN without spin–orbit coupling or phonons, as the bare bands' conductivity masses, averaged over each edge's carriers at 300 K", "program": "The DFT code and BoltzTraP2 26.3.1"}, "notes": ["A carrier's mass is the harmonic mean over directions.", "The distance to the next band is the least at one k-point, among the states within 0.1 eV of the edge.", "The masses are averaged over magnetic domains.", "The moments are held in their order, which a real crystal may have lost at 300 K. Another order, even of nearly the same energy, can halve or double a heavy mass.", "Values are capped at 50 mₑ. A heavier mass is only rough, and the interpolation's noise can make it far too light.", "The remaining notes are on the crystal's structure and ground state.", "A non-collinear magnetic order, of which none was calculated, may be lower.", "r²SCAN can choose the wrong magnetic order, or give one to a crystal that really has none."], "caution": "Some of these results are doubtful; see the notes after them.", "structure": {"cell": {"a": 5.202, "c": 5.35}, "sites": [["Sr", "1a", 0, 0, 0], ["Fe", "1d", "1/3", "2/3", 0.5], ["I", "1f", "2/3", "1/3", 0.5], ["O", "6l", 0.3876, 0.0199, 0.7007]], "relaxed_in": "r²SCAN", "starting_structure": "a calculated one, made by putting other elements into a structure from the Materials Project or the Crystallography Open Database and relaxing it with the learned potential PET-OMat"}, "values": {"electron_mass_mₑ": 3.1, "electron_masses_by_direction_mₑ": {"in the ab plane": 2.3, "along c": 11}, "electron_density_of_states_mass_mₑ": 3.0, "effective_density_of_conduction_states_at_300_K_per_cm3": 1.3e+20, "distance_to_the_next_conduction_band_of_its_spin_eV": 0.3, "hole_mass_mₑ": 15, "hole_masses_by_direction_mₑ": {"in the ab plane": 11, "along c": "over 50"}, "hole_density_of_states_mass_mₑ": 19, "effective_density_of_valence_states_at_300_K_per_cm3": 2e+21, "distance_to_the_next_valence_band_of_its_spin_eV": 0.08}, "ground_state": {"method": "r²SCAN", "program": "dft", "energy_above_hull_meV_per_atom": 0, "magnetic_order": "antiferromagnetic"}, "notes_on_the_results": {"notes": ["Holes: 11.1 mₑ in the ab plane and 61 along c, with a harmonic mean of 15.2. Their density-of-states mass, with all bands and valleys, is 18.7 mₑ. At the edge's own wavevector, the next band of its spin lies 0.22 eV lower. Among the states within 0.1 eV of the edge, that vertical distance falls to about 0.08 eV.", "The gap of these bands, 1.57 eV, is well under HSE06's, 3.41, but HSE06 can overstate the gaps of such compounds, so either may be the nearer.", "The magnetic cell is twice as large as the crystal's primitive cell. That folds the bands, so the next band can be the same one, brought from another wavevector.", "The remaining notes are on the crystal's structure and ground state.", "Without a U, the gap in r²SCAN of a compound with moments on an open d shell can be several times too narrow."], "on_the_method": {"known_error": "We have no test on magnets or on bands as narrow as its electrons' and holes', whose masses depend strongly on the functional, and whose real carriers often hop as small polarons."}}, "run_times": {"this_property": ["r²SCAN single point with band energies, 5 runs (18 atoms, 192 k-points, spin-polarised): from 18 s (bands at 1 k-point) to 2.6 min (bands at 320 k-points) on 16 vCPUs, summing to 6.5 min.", "BoltzTraP2, band interpolation and Boltzmann transport (18 atoms, 8 bands, 322 irreducible k-points): 4 s on 4 vCPUs (Intel Xeon).", "Together these used 1.7 vCPU-hours."]}}